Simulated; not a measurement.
{"formula": "Ru5Si3", "space_group": "Cm", "property": "Bader charges", "method": {"name": "r²SCAN, with Bader's analysis of the density", "program": "our DFT code", "known_error": "In our tests on over 100 crystals, our DFT code's and VASP's mean charges of an element differed by 0.01 e in the median, and by about 0.3 e at most, in perchlorates, where our DFT code's match a calculation with all the electrons."}, "notes": ["Sites are numbered by element in the order of the structure's list, and are given only where an element's atoms differ by 0.05 e or more.", "A Bader charge is not an oxidation state: in a salt it's usually smaller, and in an alloy it also counts how the atoms share the space.", "Our own script averages the atoms' charges, and gives any maximum of the density on a bond between two like atoms of a non-metal or metalloid to those atoms.", "Electrons between the atoms, as in an electride, count as an atom's unless the density has a maximum there."], "caution": "The crystal's structure or ground state is in some doubt; see the notes after the results.", "values": {"mean_charges_e": {"Ru": -0.45, "Si": 0.74}, "charges_of_unlike_sites_e": {"Ru1": -0.44, "Ru2": -0.35, "Ru3": -0.46, "Ru4": -0.44, "Ru5": -0.44, "Ru6": -0.49, "Si1": 0.58, "Si2": 0.79, "Si3": 0.94, "Si4": 0.61}, "mean_basin_volumes_Å3": {"Ru": 15.2, "Si": 9.7}}, "structure": {"cell": {"a": 5.013, "b": 12.946, "c": 6.924, "beta": 110.39}, "sites": [["Ru", "2a", 0, 0, 0], ["Ru", "2a", 0.4729, 0, 0.9493], ["Ru", "4b", 0.052, 0.1796, 0.7567], ["Ru", "4b", 0.269, 0.1849, 0.1758], ["Ru", "4b", 0.3413, 0.3963, 0.3267], ["Ru", "4b", 0.4743, 0.1061, 0.5976], ["Si", "2a", 0.0569, 0, 0.6377], ["Si", "2a", 0.4086, 0, 0.297], ["Si", "4b", 0.1688, 0.25, 0.4657], ["Si", "4b", 0.2311, 0.3366, 0.9641]], "relaxed_in": "r²SCAN", "starting_structure": "a calculated one from the Alexandria database"}, "ground_state": {"method": "r²SCAN", "program": "our DFT code", "energy_above_hull_meV_per_atom": 79, "magnetic_order": "ferromagnetic", "kind_of_order_is_decided_in_this_method": false}, "notes_on_the_results": {"notes": ["The remaining notes are on the crystal's structure and ground state.", "Another structure of this formula, one from the Materials Project in space group Pbam, lies 41 meV per atom below the crystal.", "The magnetic order is undecided, since the lowest states are too close to rank with confidence. DFT often gives a metal weak moments that the real one lacks, so this one's may not be real."]}, "run_times": {"this_property": ["Our DFT code, r²SCAN single point with Bader charges (16 atoms, 480 k-points, spin-polarised): 2.1 min on 16 vCPUs (AMD EPYC)."]}}